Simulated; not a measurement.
{"property": "binding of a point defect to a dislocation", "host": "AlP", "host_structure": "zinc-blende", "dislocation": "30° Shockley partial", "burgers_vector": "1/6⟨112⟩, 2.24 Å long", "line": "⟨110⟩", "glide_plane": "{111}", "core": "Al core", "form": "glide set, with its core atoms paired along the line", "defect": "interstitial Li", "series": ["Interstitials at the 30° Shockley partial (Al core) in AlP, by defect", "Interstitial Li at the dislocations of AlP, by dislocation"], "definition": "The defect's energy in the perfect crystal less that at its best place found at the core, each over the same cell without it, so that a positive value means attraction. The defect is defined by the atoms added and removed, and may take any shape. The main value has the Fermi level 55% of the way up each method's own gap, which is about as near to the middle as the clean cores stay neutral in HSE06, and on each side the charge that HSE06 makes stable there, among those found. The cores' own bands keep their filling.", "cell": "A periodic cell of 576 atoms, 15.5 Å long along the line, has two straight dislocations of opposite sign, joined by a ribbon of intrinsic stacking fault. Each lies 19 Å from the nearest other, and the cell was strained to cancel its mean stress, except along the line. The two cores are chemically unlike, and can carry opposite charges, which shifts each one's electrostatic potential. One dislocation takes the defect.", "method": "Plane-wave PAW DFT in our DFT code, at 0 K, with no vibrations or spin–orbit coupling. Every run has a cutoff of 330 eV (the middle of its fade, and below the program's default for many elements) and Gaussian smearing of 0.01 eV. r²SCAN relaxed the structures, at its own lattice. The values in HSE06 and a dielectric-dependent r²SCAN hybrid (13.6% exact exchange, which is 1/ε∞ in r²SCAN) are single points on those. Each supercell's energy follows our DFT code's search for lower electronic states, magnetic ones included. The reference is a perfect supercell of 576 atoms with the same length along the line. Forces are under 0.02 eV/Å, at the k-point (¼, ¼, ¼). Charged cells have Kumagai and Oba's correction, with r²SCAN's static permittivity (a mean of 9.5), and the two cells are aligned by the potential at the atoms farthest from the cores. A charge counts only where our own test finds its carriers bound to the defect, and not spread through the cell or along a core. A carrier that only a hybrid's own relaxation would trap is missed.", "search": "At the core the learned potential PET-MAD made 96 relaxations, from unlike hollows and other places and from random leaps. At each charge of the main search another learned potential relaxed 76 starts. In 160 more in all, the interstitial had changed places with a near atom. DFT relaxed 20 structures: the lowest of those, and at other charges its own lowest and some with a bond opened. The perfect crystal was searched likewise, with 6 in DFT.", "known_errors": "This kind of calculation missed its small check against measurements. In Si, r²SCAN binds neutral O 44% and neutral B 90% more strongly than measured, and neutral Au 53% more weakly, though measurements average over sites. A weaker check of sites, mostly against images of nitride alloys, passed with 9 of 10: in eight cases in GaN, AlN and diamond (four from one experiment) r²SCAN puts the solute on the observed side of the core, as its size alone would, and in GaN it picks the dislocation that gathers more Al, but not the one that gathers more Mg. Binding energies in other hosts, and the charge levels, are unchecked. In 15 repeats, a cell with 1.8 times the atoms changed r²SCAN's binding by 0.025 eV (3%) on average, and by up to 0.08 eV (20%) for a charged dopant in GaAs. In 5, a longer line changed it by 0.016 eV (1%) on average. In 29 random cases, two searches from different seeds, one twice as wide and neither with exchanges of atoms, gave main values within 0.05 eV in 25. For a vacancy and an interstitial in SiC they differed by 0.6 and 0.7 eV (19 and 66%). In 6 cases the energy at some charge differed by over 0.1 eV, so the other charges and the levels are less sure. On 67 bindings in 14 semiconductors, r²SCAN in VASP differed by 0.024 eV (2%) on average, and at most by 0.18 eV (43%), for Cu in InP. That leaves out five in which VASP ended in another spin state, and those in which it gave no value. In 58 tests of r²SCAN, PBEsol and RPBE on small cells, these settings gave forces within 0.5% of those at 600 eV with the default cores.", "doubts": ["A charged defect's binding here includes the electrostatic potential of a charged line, which depends on the distance to the other core, and in a real crystal on its screening.", "Some of these results are doubtful; see the notes after them."], "charge": {"at_the_core": 1, "in_the_perfect_crystal": 1}, "binding_energy_eV": {"r²SCAN": 0.66, "HSE06": 0.66, "dielectric-dependent r²SCAN hybrid": 0.67}, "agreement": "All find attraction. They span 0.01 eV, or 2% of their mean size.", "by_charge": {"+3": {"r²SCAN at the core": "4 P + 4 Al at 2.46–3.06 Å, 0.0 μB, but not stable while the clean core is neutral, so the core itself may hold these carriers", "r²SCAN in the perfect crystal": "leaves holes in a band"}, "+2": {"r²SCAN at the core": "4 P + 4 Al at 2.56–3.10 Å, 1.0 μB, but not stable while the clean core is neutral, so the core itself may hold these carriers", "r²SCAN in the perfect crystal": "not calculated"}, "+1": {"r²SCAN at the core": "5 P + 5 Al at 2.69–3.30 Å, 0.0 μB", "r²SCAN in the perfect crystal": "4 P + 6 Al at 2.38–2.82 Å, 0.0 μB", "binding_eV": {"r²SCAN": 0.66, "HSE06": 0.66}}, "0": {"r²SCAN at the core": "changes the other dislocation's bonds, probably by passing carriers to it", "r²SCAN in the perfect crystal": "leaves electrons in a band"}, "−1": {"r²SCAN at the core": "changes the other dislocation's bonds, probably by passing carriers to it", "r²SCAN in the perfect crystal": "leaves electrons in a band"}}, "charge_levels": {"about": "Transitions between the charges that count, in eV above the perfect crystal's valence edge, so with no shallow, hydrogen-like ones. HSE06 has only the charges that r²SCAN makes stable, or nearly so, in or near its gap, at the core or in the crystal. The core's are given only within the window in which the clean core stays neutral, as judged by the clean array's bands and by opening a bond to trap two carriers. Here it's narrowed by a deeper trap, which separate runs found by relaxing a guest's charged form without the guest.", "r²SCAN": {"crystal's_gap": 1.92, "in_the_perfect_crystal": "none found", "window": [1.04, 1.85], "at_the_core": "none found", "binding_eV_with_the_Fermi_level_at_the_window's_ends": [0.66, 0.66]}, "HSE06": {"crystal's_gap": 2.28, "in_the_perfect_crystal": "none found", "window": [1.26, 2.28], "at_the_core": "none found", "binding_eV_with_the_Fermi_level_at_the_window's_ends": [0.66, 0.66]}}, "by_place": {"about": "r²SCAN's binding at each unlike place that it relaxed, with the charge +1 there and in the perfect crystal.", "columns": ["x from the core's middle (Å)", "y", "the clean site's volume (% over the crystal's)", "nearest atoms", "binding (eV)"], "rows": [[0.2, 0.8, 3.3, "5 P + 5 Al at 2.69–3.30 Å", 0.66], [-0.2, -0.8, 4.3, "4 P + 4 Al at 2.52–3.11 Å", 0.64], [-4.0, -1.2, 1.4, "4 P + 6 Al at 2.38–2.91 Å", 0.18]]}, "structures_in_r²SCAN": {"about": "Of the main states. Atoms are given in Å from the guest, with z along the line, and at the core y normal to {111}. The crystal's nearest neighbours are 2.37 Å apart. An interstitial's clean site is the six nearest atoms of the clean cell. A Löwdin charge depends on its basis, and suits only a comparison of the two places.", "clean_core": {"period_ang": 7.75, "in_7.75_ang_of_line": {"rings_of_3_4_5_or_7_atoms": {"5": 3}, "atoms_without_their_four_usual_neighbours": {"Al bonded to 1 Al and 3 P": 2}}, "shortest_and_longest_bonds_ang": {"Al–P": [2.32, 2.46], "Al–Al": [2.59, 2.59]}, "least_and_greatest_bond_angle_deg": [87, 127]}, "at_the_core": {"ang_from_the_core's_middle": 0.8, "side": "the extra half-plane's (compressed)", "clean_site's_Voronoi_volume_percent_over_the_crystal's": 3.3, "electron's_potential_energy_at_the_clean_site_over_the_far_atoms'_eV": 0.52, "nearest_atoms": "5 P + 5 Al at 2.69–3.30 Å", "host_atoms_that_moved_over_0.3_bonds": 0, "Lowdin_charge_e": 0.78, "moment_added_to_the_cell_muB": 0.0, "charge_correction_eV": 0.08, "atoms": ["Li 0.00 0.00 0.00", "P 1.81 -1.23 1.56", "P -0.02 2.00 -1.87", "Al -0.02 -0.24 -2.73", "Al -0.10 -0.24 2.74", "P -1.92 -1.22 -1.55", "P -0.07 2.01 1.95", "Al -1.18 2.81 0.05", "Al 3.11 -0.47 -0.31", "Al -3.21 -0.46 0.31", "P 2.03 -1.30 -2.26", "P -2.14 -1.29 2.26", "P 3.25 1.90 -0.14", "P -3.34 1.91 0.21", "Al 2.17 2.74 1.82", "Al 2.19 2.74 -2.06", "Al 1.67 -3.61 1.19", "Al -1.78 -3.58 -1.23"]}, "in_the_perfect_crystal": {"nearest_atoms": "4 P + 6 Al at 2.38–2.82 Å", "host_atoms_that_moved_over_0.3_bonds": 0, "Lowdin_charge_e": 0.76, "moment_added_to_the_cell_muB": 0.0, "charge_correction_eV": 0.08, "atoms": ["Li 0.00 0.00 0.00", "P -1.13 0.80 -1.95", "P 2.25 0.80 0.00", "P 0.00 -2.38 0.00", "P -1.12 0.80 1.95", "Al 1.15 1.63 -1.99", "Al 2.30 -1.62 0.00", "Al -1.15 -1.62 -1.99", "Al -1.15 -1.62 1.99", "Al 1.15 1.63 1.99", "Al -2.30 1.63 0.00"]}}, "notes_on_the_results": {"doubts": ["In HSE06 the clean cell would itself take up charge at that Fermi level, so the neutral line isn't the true reference there."]}, "run_times": ["r²SCAN relaxation of the host alone in the dipole's cell, with a search for lower electronic states, in our DFT code (576 atoms): 26 s on one H100.", "a search of a defect's sites and shapes, with the learned potential PET-MAD, 2 runs (576 atoms): 283 to 639 s each on 16 vCPUs (AMD EPYC 9755).", "r²SCAN relaxation of the defect in the dipole's cell, with a search for lower electronic states, in our DFT code, 20 runs (577 atoms): 25 to 65 s each on one H100.", "relaxations with a learned potential, and not DFT, 13 runs (577 atoms): 5 to 21 s each on one shared H100.", "r²SCAN relaxation of the host after the guest has left, in the dipole's cell, with a search for lower electronic states, in our DFT code (576 atoms): 33 s on one H100.", "HSE06 single point of the defect in the dipole's cell, with a search for lower electronic states, in our DFT code, 3 runs (577 atoms): 46 to 47 s each on one H100.", "HSE06 single point of the host alone in the dipole's cell, with a search for lower electronic states, in our DFT code (576 atoms): 45 s on one H100.", "r²SCAN relaxation of carriers that the clean core traps, in the dipole's cell, with a search for lower electronic states, in our DFT code, 2 runs (576 atoms): 24 to 43 s each on one H100.", "HSE06 single point of carriers that the clean core traps, in the dipole's cell, with a search for lower electronic states, in our DFT code (576 atoms): 45 s on one H100.", "dielectric-dependent r²SCAN hybrid single point of the defect in the dipole's cell, with a search for lower electronic states, in our DFT code (577 atoms): 70 s on one H100.", "dielectric-dependent r²SCAN hybrid single point of the host alone in the dipole's cell, with a search for lower electronic states, in our DFT code (576 atoms): 65 s on one H100.", "r²SCAN relaxation of the host alone in the perfect supercell, with a search for lower electronic states, in our DFT code (576 atoms): 24 s on one H100.", "r²SCAN relaxation of the defect in the perfect supercell, with a search for lower electronic states, in our DFT code, 6 runs (577 atoms): 25 to 51 s each on one H100.", "HSE06 single point of the defect in the perfect supercell, with a search for lower electronic states, in our DFT code (577 atoms): 47 s on one H100.", "HSE06 single point of the host alone in the perfect supercell, with a search for lower electronic states, in our DFT code (576 atoms): 44 s on one H100.", "dielectric-dependent r²SCAN hybrid single point of the defect in the perfect supercell, with a search for lower electronic states, in our DFT code (577 atoms): 68 s on one H100.", "dielectric-dependent r²SCAN hybrid single point of the host alone in the perfect supercell, with a search for lower electronic states, in our DFT code (576 atoms): 68 s on one H100."]}